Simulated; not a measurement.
{"formula": "Hf4FeSi", "space_group": "P4/mcc", "property": "relaxed structure and formation energy", "method": {"name": "r²SCAN", "program": "dft", "known_error": "On magnetic metals in our tests, it missed measured formation enthalpies by 0.08 eV per atom and volumes by 2% on average. Its competing phases and elements may have used any of our builds. Put on one zero, their energies agreed within 0.13 meV per atom in nine of ten, but about one magnetic run in fifty ended in another state."}, "notes": ["A learned potential took the relaxation's first steps, and DFT finished it. No distortion of lower symmetry was looked for, except any that an order of spins or orbitals brings, so the crystal may be unstable against one.", "The values with spin–orbit coupling rest on a further run, with no atom moved and the spins started along c. All the others leave it out.", "The hull is built from a list of measured and predicted phases of these elements, in the same method. Most of those were relaxed by a learned potential and then loosely by DFT, which in a few left the potential's cell as it was.", "In our tests the cohesive energies of 22 transition metals missed by 0.4 eV per atom on average, and a compound carries its elements' errors in proportion.", "The states at the Fermi level are averaged over about 0.1 eV.", "The formation energy is relative to hcp Hf, ferromagnetic bcc Fe and diamond Si.", "Our list of phases has no other structure of this formula, so none was compared.", "r²SCAN puts the magnetic metals Cr, Fe and Co too low in energy beside many of their compounds, so one that has been made can seem unstable, most of all where that element is among its competing phases. In our tests, the formation energies of CoSb, Co₂P, Zr₂Co, HfCo₂, FeGe, FeSi and Cr₃Si lay about 0.1 to 0.2 eV per atom above measured ones, but those of Pt's alloys with Cr or Fe (CrPt₃, FePt, FePt₃ and Fe₃Pt) lay about as far below.", "r²SCAN can give a metal moments that are too large, or that the real one lacks, and can choose the wrong order."], "values": {"formation_energy_eV_per_atom": -0.375, "energy_above_hull_meV_per_atom": 84, "cohesive_energy_eV_per_atom": 6.17, "band_gap_eV": 0.0, "states_at_fermi_level_per_eV_per_atom": 0.56, "unenhanced_sommerfeld_coefficient_mJ_per_K2_per_mol_of_atoms": 1.31, "density_g_per_cm3": 11.97, "volume_Å3_per_atom": 18.45, "magnetic_order": "ferromagnetic", "kind_of_order_is_decided_in_this_method": true, "net_moment_μB_per_formula_unit": 0.86, "formation_energy_with_spin_orbit_eV_per_atom": -0.379, "band_gap_with_spin_orbit_eV": 0.0, "states_at_fermi_level_with_spin_orbit_per_eV_per_atom": 0.56, "dimensions_of_bonding": 3, "is_polar": false, "nearest_neighbours_Å": {"Fe–Fe": 2.59, "Si–Si": 2.59, "Hf–Fe": 2.75}, "neighbours": {"Hf": "2 Fe at 2.75 Å, 2 Si at 2.80 Å and 11 Hf at 2.96 to 3.52 Å", "Fe": "2 Fe at 2.59 Å and 8 Hf at 2.75 Å", "Si": "2 Si at 2.59 Å and 8 Hf at 2.80 Å"}, "lowest_mixture_of_other_formulas": [{"formula": "Hf2Si", "space_group": "I4/mcm", "share_of_atoms": 0.5, "formation_energy_eV_per_atom": -0.789, "structure_is_from": "the Materials Project"}, {"formula": "HfFe2", "space_group": "Fd-3m", "share_of_atoms": 0.25, "formation_energy_eV_per_atom": -0.256, "structure_is_from": "the Materials Project"}, {"formula": "Hf", "share_of_atoms": 0.25}], "energy_above_that_mixture_meV_per_atom": 84}, "structure": {"cell": {"a": 6.538, "c": 5.181}, "sites": [["Hf", "8m", 0.1566, 0.3363, 0], ["Fe", "2a", 0, 0, 0.25], ["Si", "2c", 0.5, 0.5, 0.25]], "relaxed_in": "r²SCAN", "before_relaxation": {"source": "a calculated one from the Alexandria database", "space_group": "P4/mcc", "cell": {"a": 6.429, "c": 5.401}, "sites": [["Hf", "8m", 0.1551, 0.3221, 0], ["Fe", "2a", 0, 0, 0.25], ["Si", "2c", 0.5, 0.5, 0.25]]}}, "run_times": {"relaxation_and_ground_state": ["The learned potential PET-OMat, first guess at the structure, which DFT may not use (12 atoms): 10 s on 4 vCPUs (AMD EPYC).", "r²SCAN single point, 10 runs (12 atoms): from 23 s (200 k-points, light settings) to 68 s (200 k-points, spin-polarised, light settings) on 4 vCPUs (Intel Xeon), summing to 8.7 min.", "r²SCAN single point, 15 runs (spin-polarised): from 18 s (24 atoms, 80 k-points, light settings) to 3.2 min (48 atoms, 96 k-points) on 16 vCPUs (Intel Xeon), summing to 13 min.", "r²SCAN relaxation, 4 runs (spin-polarised): from 35 s (12 atoms, 160 k-points, 8 steps) to 4.6 min (48 atoms, 96 k-points, 5 steps) on 16 vCPUs (Intel Xeon), summing to 7.7 min.", "r²SCAN single point with band energies (12 atoms, 384 k-points, bands at 118 k-points, spin-polarised): 40 s on 16 vCPUs (Intel Xeon).", "r²SCAN single point with density of states (12 atoms, 108 k-points, 864-point k-mesh for the density of states, spin-polarised): 28 s on 16 vCPUs (Intel Xeon).", "r²SCAN+SOC single point with density of states (12 atoms, 108 k-points, 864-point k-mesh for the density of states): 1.9 min on 16 vCPUs (Intel Xeon).", "Together these used 6.9 vCPU-hours."]}}